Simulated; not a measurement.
{"formula": "LaCuOS", "space_group": "P4/nmm", "property": "the gap and the moments in a hybrid functional", "method": {"name": "a hybrid functional, starting from the crystal as relaxed in r²SCAN", "program": "dft", "settings": {"hybrid": "B3LYP"}, "run_in": "B3LYP", "as_run": ["The DFT code calculated the crystal as relaxed in r²SCAN, with no atom moved, in B3LYP, which has 20% exact exchange at every range, with parameters fitted to molecules."], "in_general": "Bands and any moments are made self-consistent in the hybrid from the ground state's magnetic order, with atoms held and without spin–orbit coupling. The less a crystal screens, the more exact exchange it needs. In our tests against 125 nonmagnetic solids' measured gaps, HSE06 was mostly nearer where PBE0 gave under 5 eV, which averaged 0.5 too wide. PBE0 was nearer above. Beyond 6.5 eV both fell short. The DFT code gives the levels and the moments, and our own scripts find the band edges among them."}, "notes": ["The DFT code calculated the crystal as relaxed in r²SCAN, with no atom moved, in B3LYP, which has 20% exact exchange at every range, with parameters fitted to molecules."], "values": {"band_gap_by_B3LYP_in_eV": 3.31}, "structure": {"origin_choice": 2, "cell": {"a": 3.98, "c": 8.536}, "sites": [["La", "2c", 0.25, 0.25, 0.3515], ["Cu", "2a", 0.75, 0.25, 0], ["O", "2b", 0.75, 0.25, 0.5], ["S", "2c", 0.25, 0.25, 0.8419]], "relaxed_in": "r²SCAN", "starting_structure": "a measured one from the Crystallography Open Database"}, "notes_on_the_results": {"notes": ["Band gap (B3LYP): 3.31 eV, direct, at Γ. r²SCAN's own gap is 1.93 eV, and direct."]}, "run_times": {"this_calculation": ["B3LYP single point (8 atoms, 64 k-points): 9 s on 16 vCPUs (AMD EPYC)."]}}